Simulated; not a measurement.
{"formula": "Na3MnF6", "space_group": "P2_1/c", "property": "magnetic ground state among collinear orders", "method": {"name": "r²SCAN+U (U = 1.7 eV on Mn)", "program": "dft", "known_error": "On oxides and halides with a U in our tests, it told rightly whether a magnet has a net moment or is an antiferromagnet in 158 of 184, missed measured ordered moments by 0.3 μB on average, and gave an order to 10 of 11 that really have none. Its competing phases and elements may have used one too. Put on one zero, their energies agreed within 0.13 meV per atom in nine of ten, but about one magnetic run in fifty ended in another state."}, "notes": ["The moments are spins alone, and a site's is that within a sphere whose radius is about 0.4 of its atom's shortest bond.", "A label such as F1 counts that element's sites, in the structure's order.", "In our tests on five chlorides and bromides, the gap in r²SCAN with a U was up to 1.5 eV too narrow. We have tested no fluoride, whose gap may be several eV too narrow."], "caution": "Some of these results are doubtful; see the notes after them.", "values": {"magnetic_order": "ferromagnetic", "kind_of_order_is_decided_in_this_method": false, "net_moment_μB_per_formula_unit": 4.0, "magnetisation_T": 0.38, "site_moments_μB": {"Mn": 3.29, "F1": 0.06}, "list_of_orders": [{"order": "parallel spins", "energy_meV_per_magnetic_atom": 0}, {"order": "spins opposed in none of the Mn–Mn pairs at 5.41 Å, half at 5.57 Å and none at 5.65 Å", "energy_meV_per_magnetic_atom": 0.1}, {"order": "spins opposed in none of the Mn–Mn pairs at 5.41 Å, half at 5.57 Å and all at 5.65 Å", "energy_meV_per_magnetic_atom": 0.1}, {"order": "spins opposed in all of the Mn–Mn pairs at 5.41 Å, none at 5.57 Å and none at 5.65 Å", "energy_meV_per_magnetic_atom": 0.1}]}, "structure": {"cell": {"a": 5.409, "b": 5.65, "c": 9.596, "beta": 122.46}, "sites": [["Na", "2a", 0, 0, 0], ["Na", "4e", 0.2669, 0.0608, 0.7528], ["Mn", "2d", 0.5, 0, 0.5], ["F", "4e", 0.1391, 0.0599, 0.2628], ["F", "4e", 0.2816, 0.6754, 0.0609], ["F", "4e", 0.4034, 0.2217, 0.0694]], "relaxed_in": "r²SCAN+U (U = 1.7 eV on Mn)", "starting_structure": "a measured one from the Crystallography Open Database"}, "ground_state": {"method": "r²SCAN+U", "program": "dft", "energy_above_hull_meV_per_atom": 0}, "notes_on_the_results": {"notes": ["By their coarse meshes of k-points, the list's energies can be several meV off.", "The lowest orders that were compared lie within 1 meV per magnetic atom of each other, so in this method the crystal would order only below about 10 K, if at all, unless other pairs of spins couple more strongly.", "The magnetic order is undecided, since the lowest states are too close to rank with confidence. One of them has opposed spins and no net moment, and the values are for another.", "This is the lowest state found from eight collinear starts. The list's distances and energies, per Mn, are from rougher runs with fewer k-points, on the structure relaxed from parallel spins. An order that turns over less often, as with two layers up and two down, lies closer to parallel spins, at +0.1 meV per Mn with the full k-points, but isn't counted as the best other state. In the rougher runs, an opposed order at +0.1 meV per Mn has a gap in r²SCAN+U that is 0.07 eV wider than parallel spins'. The list leaves out further states, from +0.1 up.", "The electrons with a U may settle in several states, and this is the lowest that a search found in this cell."]}}